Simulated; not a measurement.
{"fragment": "N2H4", "formula": "H4N2", "covered_by": "F*, 14 in the cell, or 13.6 a nm²", "face": "Ir(111)", "about": "Part of a network of reactions for the thermal atomic layer deposition of Ir on itself. The slab was cut from the crystal at rev-vdW-DF2's lattice (a = 3.859 Å), and is 11.1 Å thick, with its lowest 67% of atoms held. In rev-vdW-DF2's tests of this slab with Cl, CO and an adatom, a finer k-mesh than the energies' moved an energy of adsorption by up to 0.02 eV (1.0%), a wider cell (where the site was the same) by 0.05 eV (2.3%), and more held layers by 0.06 eV (2.9%), where the percentages are of those energies' mean size.", "method": "Plane-wave PAW DFT in our DFT code. rev-vdW-DF2 made the structures and vibrations, from starts that learned potentials proposed, and r²SCAN+rVV10, optB88-vdW and RPBE are single points on those structures. optB88-vdW is close kin to rev-vdW-DF2, so their agreement shows little. RPBE has no dispersion, so it binds large fragments too weakly, to the slab and to each other. A star marks what is adsorbed. Energies are electronic, with no zero-point energy unless they say so. PET-MAD ran with D3 dispersion. The slab is Ir96, with its lowest 64 atoms held, in a cell of 1.03 nm² by 27.5 Å, with a dipole correction. Its k-mesh is 2×2 shifted for structures and 3×3 shifted for energies, which are extrapolated from a Gaussian smearing of 0.2 eV. Each energy had a search for lower electronic states. rev-vdW-DF2's also tested for a magnet, and the other methods have spin only where it found one. In a bond or a structure the slab's atoms are marked (s) and the layer's (l), and z is from the slab's highest atom under the layer alone. Atoms count as bonded within 1.22 times the sum of their covalent radii plus 0.1 Å, and hollows of different stacking aren't told apart. Wavenumbers are with the slab held still, so by the reduced mass the stretch of a bond to one of its atoms is too low, by up to about half where that atom is much the lighter. The layer is held still too, so the stretch of a heavy atom's bond to one of its light atoms can be several times too low. The layer's copies are spectators, and whatever the equation names is added to them. Every structure has that same count, which stay whole on the slab but are arranged anew, and its energy is taken against the layer alone, as its own search arranged it, which needn't be the lowest way. What is added can squeeze the spectators into the rest of a small cell, which can cost more than on a wide face at this coverage. Only a metal atom that is added, bare or in a complex, may bond to spectators, and not if one of its ligands is their like. Any other bond to one counts as another species, and so as another step. Whether such a layer would form, or last at a process's temperature, isn't tested here.", "the_layer_alone_in_rev-vdW-DF2": {"copies_by_their_bonds": {"F to 1 Ir": 14}}, "known_errors": ["Against 9 binding energies of H, O and small molecules on Ru, Rh and Ir, derived from measurements, the mean absolute error was 0.33 eV (29% of the mean size) in rev-vdW-DF2, 0.49 (43%) in r²SCAN+rVV10, 0.33 (29%) in optB88-vdW and 0.29 (25%) in RPBE. In rev-vdW-DF2, all of them were too strong. RPBE's error is mostly that of NH₃ and two alkanes, which it binds too weakly or not at all. In rev-vdW-DF2, 7 differences between them of over 0.2 eV (0.61 on average) were 25% off, and 100% had the right sign. So rev-vdW-DF2 missed our pass mark (0.2 eV and 25%, with differences under 50% off and 85% right in sign). Trends between faces are barely tested. No measured case had a halogen, a precursor or a large ligand, or was on Mo or a compound.", "That check is of clean faces. Among spectators only two values were checked, water's binding among O on Ru and CO's barrier to burning among O on Rh (with 0.44 of a layer, against the measured 0.5), and the mean absolute error was 0.18 eV (20% of the mean size) in rev-vdW-DF2, 0.33 (37%) in r²SCAN+rVV10, 0.18 (21%) in optB88-vdW and 0.27 (30%) in RPBE. These are too few for a pass.", "A lower arrangement may exist. A fragment that is no step's reactant has seldom had such a start.", "Of 161 random states and tops on covered faces, a search twice as long from another seed found one lower by over 0.1 eV for 29 (18%), by 1.12 eV at most, and only a higher one for 25. It found one for 1 of the 2 that had none.", "In 14 random cases with no spin in the narrower cells, VASP's r²SCAN+rVV10 gave the saddles' heights over their two ends within 0.008 eV of this program's on average (1.0% of their mean size), and 0.04 eV at worst."], "search": "The learned potential PET-MAD relaxed 72 starts, and then 32 changes to the lowest. Another learned potential relaxed the lowest again. DFT relaxed 1 of the proposed structures.", "reaction": "N2H4(g) → N2H4*", "its_energy_eV": {"covered": {"rev-vdW-DF2": -4.53, "r²SCAN+rVV10": -5.06, "optB88-vdW": -4.52, "RPBE": -3.1, "range": "1.96 eV, 46% of their mean size (0.54 eV without RPBE)", "signs": "agree"}, "clean": {"rev-vdW-DF2": -1.73, "r²SCAN+rVV10": -1.99, "optB88-vdW": -1.65, "RPBE": -0.74}}, "rise_from_the_clean_face_eV": {"rev-vdW-DF2": -2.81, "r²SCAN+rVV10": -3.06, "optB88-vdW": -2.88, "RPBE": -2.36, "range": "0.70 eV, 25% of their mean size (0.25 eV without RPBE)", "signs": "agree"}, "in_rev-vdW-DF2": {"bonded": "N to 1 Ir (×2)", "bonded_on_the_clean_face": "N to 1 Ir (×2)", "bonds_to_the_slab_Å": {"N1–Ir(s)": [2.12], "N4–Ir(s)": [2.12]}, "own_bonds_Å": {"N1–H2": 1.04, "N1–H3": 1.04, "N1–N4": 1.48, "N4–H5": 1.04, "N4–H6": 1.04}, "bader_charge_e": 0.62, "bader_charges_e": {"N1": -0.67, "H2": 0.49, "H3": 0.49, "N4": -0.67, "H5": 0.49, "H6": 0.49}, "work_function_eV": {"the_layer_alone": 8.56, "with_it": 7.32}, "wavenumbers_cm-1": "224 283 299 415 561 736 785 850 1137 1179 1181 1312 1450 1483 3185 3192 3274 3283", "to_the_nearest_spectators_Å": ["H6–F(l) 2.00", "H5–F(l) 2.00", "H3–F(l) 2.18"], "structure_Å": "N1 0.00 0.00 2.03; H2 -0.58 0.73 2.48; H3 0.93 -0.14 2.47; N4 -0.74 -1.28 2.03; H5 -0.16 -2.01 2.47; H6 -1.66 -1.14 2.48; Ir(s) 0.29 0.51 -0.01; Ir(s) -1.04 -1.79 -0.01; F(l) -2.50 0.59 1.91; F(l) 1.76 -1.87 1.91; F(l) 2.93 0.52 1.91"}, "run_times": ["a search for a fragment's layers with the learned potential PET-MAD (118 atoms): 2,085 s on 16 vCPUs (AMD EPYC).", "anneals by molecular dynamics, and relaxations with a learned potential, and not DFT (110 atoms): 94 s on one shared H100.", "relaxations with a learned potential, and not DFT, 2 runs (110 to 116 atoms): 1 s each on one shared H100.", "rev-vdW-DF2 relaxation of a slab in our DFT code, 5 runs (110 to 116 atoms): 66 to 199 s each on 16 vCPUs (AMD EPYC).", "rev-vdW-DF2 single point on a slab in our DFT code, with a search for lower electronic states, 3 runs (110 to 116 atoms): 64 to 678 s each on 16 vCPUs (AMD EPYC).", "a search for a fragment's poses with the learned potential PET-MAD (102 atoms): 273 s on 16 vCPUs (AMD EPYC).", "a search for a fragment's poses among spectators with the learned potential PET-MAD (116 atoms): 526 s on 16 vCPUs (Intel Xeon).", "r²SCAN+rVV10 single point on a slab in our DFT code, with a search for lower electronic states, 2 runs (110 to 116 atoms): 309 to 314 s each on 16 vCPUs (AMD EPYC).", "optB88-vdW single point on a slab in our DFT code, with a search for lower electronic states, 2 runs (110 to 116 atoms): 61 to 271 s each on 16 vCPUs (AMD EPYC, Intel Xeon).", "RPBE single point on a slab in our DFT code, with a search for lower electronic states, 2 runs (110 to 116 atoms): 54 to 82 s each on 16 vCPUs (AMD EPYC).", "rev-vdW-DF2 force constants of an adsorbate by finite differences in our DFT code (116 atoms): 2,786 s on 16 vCPUs (Intel Xeon)."]}